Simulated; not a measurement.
{"material": "amorphous In₇₂Zn₁₆Sn₁₂ oxide", "family": "amorphous oxide semiconductors", "design": {"base": "In", "second": "Zn", "second_percent": 16, "third": "Sn", "third_percent": 12, "fourth": null, "fourth_percent": 0}, "nominal_atomic_percent": {"In": 29.03, "O": 59.68, "Sn": 4.84, "Zn": 6.45}, "method": "One cell of this glass, which learned potentials quenched from the melt and DFT then relaxed. One cell's values scatter about the glass's. Springs kept the hot anions from pairing. So fast a quench leaves more disorder than a real glass has, and the composition may really crystallise or unmix. VASP then calculated the cells in r²SCAN+rVV10 at one k-point, without spin. A cell counts as relaxed if no force is over 0.15 eV/Å. A learned potential proposes how the ions follow a strain or a field, and directions in which it slides are pinned. That can leave one cell's modulus a fifth too high. The moduli are Voigt's averages, an upper bound. Neighbours are counted within 1.32 times the cation's usual distance to its three nearest anions, and their means are over the cations. The mean bond length averages each kind of bond's median. The formation energy is from the elements' crystals and molecules, whose runs had their own cutoff and k-meshes, with no correction. The electrons' responses are plain r²SCAN's. The spectrum is of independent electrons on a finer mesh, with the empty bands raised by HSE06's shift. Tauc's line is fitted where α is 30,000 to 200,000 per cm, and no gap is given where it ends well below the cells' lowest transitions. The index is at 633 nm, from ε∞ in a finite field, with that spectrum's dispersion.", "check_against_measurements": {"summary": "Against measurements on dense films and bulk glasses of oxides and oxynitrides, this method's mean error, and its root-mean-square error in a change, were: density 1% low and 5% (45 cases); Young's modulus 18% low and 21% (29 cases); index 1% high and 3% (34 cases); dielectric constant κ 3% low and 37% (76 cases); Tauc gap 13% low and 23% (31 cases, and 1 with no value). Over amorphous materials of all sorts, they were 1% high and 2% for 50 bond lengths, and 1% high and 13% for 53 coordination numbers. No formation energy or thermal conductivity was compared.", "properties": {"density": {"bar": "met", "least_change_taken_as_resolved": "12%"}, "Young's modulus": {"bar": "missed, with an error in a change of 21% (23% among films), against a bar of 11% and 64% for predicting no change", "least_change_taken_as_resolved": "26%"}, "refractive index": {"bar": "missed, with an error in a change of 4.1% among films, against a bar of 3.5% and 19% for predicting no change", "least_change_taken_as_resolved": "7%"}, "dielectric constant κ": {"bar": "missed, with an error in a change of 37% (45% among films), against a bar of 15% and 90% for predicting no change", "least_change_taken_as_resolved": "57%"}, "mean bond length": {"bar": "missed, with an error in a change of 2.7% among films, against a bar of 2% and 22% for predicting no change", "least_change_taken_as_resolved": "4%"}, "mean coordination number": {"bar": "missed, with an error in a change of 13% (15% among films), against a bar of 10% and 69% for predicting no change", "least_change_taken_as_resolved": "17%"}}}, "atoms_in_the_cell": {"In": 30, "O": 62, "Sn": 5, "Zn": 7}, "density_g_per_cm3": 6.911, "youngs_modulus_gpa": 123.017, "mean_coordination": 5.571, "mean_bond_length_angstrom": 2.135, "formation_energy_ev_per_atom": -1.767, "bulk_modulus_gpa": 126.034, "shear_modulus_gpa": 45.994, "failures": [], "structure_from_the_learned_potential": {"cubic_cell_side_angstrom": 10.981, "positions_angstrom": {"In": [[1.052, 6.7, 10.735], [1.592, 10.121, 6.033], [8.331, 2.516, 2.563], [6.836, 9.44, 2.714], [6.035, 6.339, 10.015], [8.201, 0.961, 8.891], [0.799, 6.46, 6.98], [3.46, 8.771, 8.97], [5.181, 8.376, 5.214], [3.289, 1.806, 1.1], [8.984, 9.499, 0.423], [6.759, 8.973, 8.03], [9.679, 6.985, 2.776], [3.95, 10.788, 3.468], [3.197, 4.061, 9.344], [1.246, 9.815, 0.998], [10.973, 1.737, 0.153], [0.091, 3.531, 8.405], [6.451, 2.995, 10.626], [3.542, 5.334, 4.382], [5.533, 10.55, 10.892], [5.935, 3.725, 7.162], [2.521, 2.922, 6.251], [10.123, 10.466, 3.398], [10.831, 9.182, 8.924], [8.797, 5.87, 8.24], [4.255, 7.792, 1.394], [0.511, 4.34, 2.857], [8.902, 3.998, 5.327], [6.654, 5.562, 2.615]], "O": [[0.569, 8.849, 2.817], [3.682, 2.199, 8.022], [0.552, 8.322, 5.629], [5.337, 5.992, 0.952], [7.483, 7.313, 8.982], [6.499, 2.362, 8.578], [7.603, 4.741, 9.856], [10.705, 8.395, 10.901], [1.571, 7.659, 8.714], [10.329, 0.054, 1.334], [7.277, 10.902, 7.275], [4.762, 9.796, 1.811], [4.386, 3.837, 5.747], [1.942, 3.817, 4.389], [0.883, 10.911, 10.062], [7.021, 3.405, 4.071], [4.401, 3.272, 10.97], [7.34, 8.249, 6.108], [4.882, 8.077, 10.281], [4.701, 8.168, 7.322], [7.552, 4.932, 6.741], [9.755, 3.132, 1.054], [10.807, 10.32, 7.228], [0.588, 0.498, 4.666], [8.797, 1.983, 6.148], [1.476, 2.71, 1.812], [3.568, 0.485, 10.499], [9.971, 3.218, 3.746], [3.107, 9.203, 4.671], [8.293, 5.844, 4.048], [1.578, 2.632, 9.917], [5.908, 1.709, 5.86], [5.847, 7.615, 3.164], [4.922, 1.529, 2.491], [7.009, 9.287, 0.655], [2.965, 6.745, 2.864], [2.543, 6.559, 5.784], [5.911, 10.254, 4.481], [0.248, 6.188, 3.969], [5.3, 10.292, 8.838], [2.279, 0.238, 2.212], [9.994, 7.518, 7.649], [8.884, 8.903, 2.591], [2.718, 10.371, 7.765], [7.297, 3.874, 1.361], [2.454, 8.298, 0.331], [4.869, 5.158, 8.485], [1.896, 4.583, 7.727], [10.35, 5.266, 9.689], [10.829, 5.709, 1.337], [9.795, 2.179, 9.353], [8.854, 9.988, 9.371], [4.665, 4.321, 2.958], [9.074, 10.237, 5.173], [1.029, 1.853, 7.282], [3.348, 1.487, 4.71], [8.237, 6.415, 1.285], [10.25, 4.807, 6.88], [8.009, 0.617, 3.282], [5.233, 6.271, 5.388], [7.114, 1.043, 10.824], [2.592, 5.345, 10.876]], "Sn": [[2.267, 0.96, 8.93], [1.646, 7.691, 4.065], [5.125, 2.646, 4.161], [9.097, 4.883, 0.33], [7.515, 0.523, 5.352]], "Zn": [[4.156, 6.326, 7.066], [3.83, 4.777, 1.238], [1.631, 1.738, 3.574], [5.312, 0.907, 7.736], [9.509, 8.791, 6.273], [7.2, 6.457, 5.52], [10.43, 1.023, 6.303]]}}, "structure_relaxed_by_dft": {"cubic_cell_side_angstrom": 10.965, "positions_angstrom": {"In": [[1.045, 6.683, 10.705], [1.596, 10.108, 6.021], [8.312, 2.49, 2.537], [6.825, 9.454, 2.721], [6.037, 6.336, 10.011], [8.184, 0.964, 8.878], [0.796, 6.451, 6.963], [3.457, 8.758, 8.959], [5.175, 8.36, 5.206], [3.282, 1.803, 1.097], [8.967, 9.476, 0.425], [6.756, 8.966, 8.017], [9.669, 6.982, 2.769], [3.934, 10.771, 3.472], [3.195, 4.054, 9.332], [1.25, 9.801, 0.988], [10.959, 1.733, 0.155], [0.092, 3.525, 8.389], [6.441, 2.998, 10.617], [3.546, 5.329, 4.379], [5.528, 10.538, 10.885], [5.929, 3.72, 7.155], [2.514, 2.916, 6.236], [10.12, 10.443, 3.4], [10.804, 9.164, 8.906], [8.784, 5.858, 8.224], [4.246, 7.785, 1.39], [0.516, 4.334, 2.854], [8.891, 3.984, 5.309], [6.643, 5.578, 2.603]], "O": [[0.569, 8.823, 2.799], [3.676, 2.201, 8.013], [0.535, 8.319, 5.61], [5.323, 5.984, 0.953], [7.474, 7.304, 8.96], [6.491, 2.362, 8.576], [7.605, 4.735, 9.832], [10.686, 8.375, 10.886], [1.575, 7.643, 8.69], [10.309, 0.054, 1.339], [7.278, 10.883, 7.262], [4.746, 9.786, 1.813], [4.379, 3.832, 5.741], [1.942, 3.817, 4.377], [0.879, 10.893, 10.046], [7.027, 3.362, 4.079], [4.392, 3.266, 10.959], [7.358, 8.238, 6.095], [4.885, 8.075, 10.269], [4.704, 8.165, 7.31], [7.547, 4.918, 6.729], [9.728, 3.121, 1.036], [10.814, 10.31, 7.225], [0.588, 0.496, 4.662], [8.776, 1.991, 6.15], [1.472, 2.714, 1.797], [3.554, 0.478, 10.483], [9.958, 3.197, 3.726], [3.103, 9.181, 4.663], [8.29, 5.825, 4.029], [1.572, 2.633, 9.902], [5.882, 1.706, 5.866], [5.84, 7.615, 3.163], [4.912, 1.519, 2.488], [6.995, 9.265, 0.661], [2.96, 6.727, 2.852], [2.539, 6.557, 5.771], [5.886, 10.249, 4.498], [0.247, 6.173, 3.97], [5.303, 10.286, 8.834], [2.269, 0.235, 2.21], [9.98, 7.504, 7.64], [8.868, 8.891, 2.608], [2.727, 10.357, 7.748], [7.282, 3.884, 1.367], [2.452, 8.28, 0.317], [4.87, 5.151, 8.485], [1.9, 4.577, 7.71], [10.35, 5.263, 9.67], [10.815, 5.699, 1.339], [9.785, 2.172, 9.337], [8.837, 9.976, 9.359], [4.671, 4.31, 2.957], [9.077, 10.26, 5.179], [1.028, 1.846, 7.27], [3.332, 1.479, 4.71], [8.226, 6.429, 1.262], [10.24, 4.796, 6.861], [7.963, 0.598, 3.266], [5.23, 6.257, 5.385], [7.114, 1.049, 10.837], [2.581, 5.333, 10.863]], "Sn": [[2.26, 0.958, 8.912], [1.642, 7.676, 4.059], [5.12, 2.639, 4.156], [9.088, 4.883, 0.328], [7.498, 0.536, 5.348]], "Zn": [[4.15, 6.318, 7.069], [3.814, 4.769, 1.248], [1.616, 1.734, 3.564], [5.293, 0.905, 7.723], [9.477, 8.772, 6.255], [7.2, 6.443, 5.509], [10.401, 1.013, 6.302]]}}, "run_times": ["melt and quench on the learned potential PET-MAD-S 1.6 (with VASP's single points, to correct its pressure), 6 runs (97 to 104 atoms): 2,978 to 12,297 s each on 16 vCPUs (AMD EPYC).", "r²SCAN+rVV10 relaxation in VASP, 6 runs (97 to 104 atoms): 974 to 7,135 s each on 16 vCPUs (AMD EPYC, Intel Xeon).", "r²SCAN response to a field in VASP, 4 runs (97 to 104 atoms): 1,690 to 3,780 s each on 16 vCPUs (AMD EPYC, Intel Xeon).", "r²SCAN+rVV10 force constants in VASP, 4 runs (97 to 104 atoms): 2,074 to 2,617 s each on 16 vCPUs (AMD EPYC).", "r²SCAN+rVV10 elastic constants in VASP, 6 runs (97 to 104 atoms): 2,995 to 4,452 s each on 16 vCPUs (AMD EPYC).", "HSE06 levels in VASP, 4 runs (97 to 104 atoms): 328 to 476 s each on 16 vCPUs (AMD EPYC).", "r²SCAN optical spectrum in VASP, 4 runs (97 to 104 atoms): 1,732 to 2,143 s each on 16 vCPUs (AMD EPYC, Intel Xeon)."]}